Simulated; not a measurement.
{"formula": "Cu6CoSnS8", "space_group": "F-43m", "property": "relaxed structure and formation energy", "method": {"name": "r²SCAN", "program": "dft", "known_error": "On magnetic metals in our tests, it missed measured formation enthalpies by 0.08 eV per atom and volumes by 2% on average. Its competing phases and elements may have used any of our builds. Put on one zero, their energies agreed within 0.13 meV per atom in nine of ten, but about one magnetic run in fifty ended in another state."}, "notes": ["A learned potential took the relaxation's first steps, and DFT finished it. No distortion of lower symmetry was looked for, except any that an order of spins or orbitals brings, so the crystal may be unstable against one.", "The values with spin–orbit coupling rest on a further run, with no atom moved and the spins started along c. All the others leave it out.", "The hull is built from a list of measured and predicted phases of these elements, in the same method. Most of those were relaxed by a learned potential and then loosely by DFT, which in a few left the potential's cell as it was.", "In our tests the cohesive energies of 22 transition metals missed by 0.4 eV per atom on average, and a compound carries its elements' errors in proportion.", "The states at the Fermi level are averaged over about 0.1 eV.", "A label such as S1 counts that element's sites, in the structure's order.", "Our list of phases has no other structure of this formula, so none was compared.", "Without a U, r²SCAN can turn an insulating sulfide or selenide with moments into a metal, as r²SCAN did GaV₄S₈ in our tests, though most such metals had no gap in HSE06 either.", "r²SCAN can give a metal moments that are too large, or that the real one lacks, and can choose the wrong order."], "values": {"formation_energy_eV_per_atom": -0.38, "energy_above_hull_meV_per_atom": 29, "cohesive_energy_eV_per_atom": 3.82, "band_gap_eV": 0.0, "states_at_fermi_level_per_eV_per_atom": 0.7, "unenhanced_sommerfeld_coefficient_mJ_per_K2_per_mol_of_atoms": 1.65, "density_g_per_cm3": 4.65, "volume_Å3_per_atom": 18.2, "magnetic_order": "ferromagnetic", "kind_of_order_is_decided_in_this_method": true, "net_moment_μB_per_formula_unit": 1.57, "formation_energy_with_spin_orbit_eV_per_atom": -0.379, "band_gap_with_spin_orbit_eV": 0.0, "states_at_fermi_level_with_spin_orbit_per_eV_per_atom": 0.71, "dimensions_of_bonding": 3, "is_polar": false, "nearest_neighbours_Å": {"Co–S": 2.23, "Cu–S": 2.25, "Sn–S": 2.41}, "neighbours": {"Cu": "4 S (2 at 2.25 and 2 at 2.29 Å) [CuS₄ tetrahedron, angles 100 to 115°]", "Co": "4 S at 2.23 Å [CoS₄ tetrahedron]", "Sn": "4 S at 2.41 Å [SnS₄ tetrahedron]", "S1": "1 Co at 2.23 Å and 3 Cu at 2.25 Å", "S2": "3 Cu at 2.29 Å and 1 Sn at 2.41 Å"}, "shortest_distances_of_other_pairs_Å": {"Cu–Cu": 3.61, "Cu–Co": 3.72, "Cu–Sn": 3.72}, "lowest_mixture_of_other_formulas": [{"formula": "Cu3SnS4", "space_group": "I-42m", "share_of_atoms": 0.5, "formation_energy_eV_per_atom": -0.435, "structure_is_from": "Alexandria"}, {"formula": "CuCo2S4", "space_group": "Fd-3m", "share_of_atoms": 0.219, "formation_energy_eV_per_atom": -0.516, "structure_is_from": "the Materials Project"}, {"formula": "Cu3S2", "space_group": "P-42_1m", "share_of_atoms": 0.156, "formation_energy_eV_per_atom": -0.267, "structure_is_by_analogy": true}, {"formula": "CuS", "space_group": "R-3m", "share_of_atoms": 0.125, "formation_energy_eV_per_atom": -0.293, "structure_is_from": "our own calculations"}], "energy_above_that_mixture_meV_per_atom": 29}, "structure": {"cell": {"a": 10.523}, "sites": [["Cu", "24f", 0.2425, 0, 0], ["Co", "4c", 0.25, 0.25, 0.25], ["Sn", "4d", 0.75, 0.75, 0.75], ["S", "16e", 0.1277, 0.1277, 0.1277], ["S", "16e", 0.6178, 0.6178, 0.6178]], "relaxed_in": "r²SCAN", "before_relaxation": {"source": "a calculated one, made by putting other elements into a structure from the Materials Project or the Crystallography Open Database and relaxing it with the learned potential PET-OMat", "space_group": "F-43m", "cell": {"a": 10.579}, "sites": [["Cu", "24f", 0.2414, 0, 0], ["Co", "4c", 0.25, 0.25, 0.25], ["Sn", "4d", 0.75, 0.75, 0.75], ["S", "16e", 0.1294, 0.1294, 0.1294], ["S", "16e", 0.6175, 0.6175, 0.6175]]}}, "notes_on_the_results": {"notes": ["Through its 4 S, Cu shares corners with 8 Cu (Cu–S–Cu 106 to 114°), 2 Co and 2 Sn. Through its 4 S, Co shares corners with 12 Cu. Through its 4 S, Sn shares corners with 12 Cu.", "The formation energy is relative to fcc Cu, ferromagnetic fcc Co (lower in r²SCAN than its usual form), grey Sn and orthorhombic S₈.", "The CuS in the mixture lies 8 meV per atom below a measured form, which is in space group P6_3/mmc (COD 9009723)."]}, "run_times": {"relaxation_and_ground_state": ["The learned potential PET-OMat, first guess at the structure, which DFT may not use (16 atoms): 8 s on 4 vCPUs (AMD EPYC).", "r²SCAN single point, 10 runs (16 atoms): from 12 s (5×5×5 k-mesh, light settings) to 31 s (256 k-points, spin-polarised, light settings) on 4 vCPUs (AMD EPYC), summing to 3.4 min.", "r²SCAN single point, 7 runs (spin-polarised): from 14 s (32 atoms, 64 k-points, light settings) to 4.0 min (64 atoms, 256 k-points) on 16 vCPUs (AMD EPYC), summing to 8.8 min.", "r²SCAN relaxation, 4 runs (spin-polarised): from 23 s (16 atoms, 5×5×5 k-mesh, 5 steps) to 61 s (32 atoms, 64 k-points, 4 steps) on 16 vCPUs (AMD EPYC), summing to 2.9 min.", "r²SCAN single point with band energies, 3 runs (16 atoms, 1,024 k-points, spin-polarised): from 32 s (bands at 7 k-points) to 47 s (bands at 21 k-points) on 16 vCPUs, summing to 2.0 min.", "r²SCAN single point with density of states (16 atoms, 4×4×4 k-mesh, 8×8×8 k-mesh for the density of states, spin-polarised): 16 s on 16 vCPUs (AMD EPYC).", "r²SCAN+SOC single point with density of states (16 atoms, 4×4×4 k-mesh, 8×8×8 k-mesh for the density of states): 82 s on 16 vCPUs (AMD EPYC).", "Together these used 4.3 vCPU-hours."]}}